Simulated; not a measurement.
{"material": "amorphous SiO₂/largely crystalline HfO₂ with an oxide layer of 50% Al and 50% Be, at 3.6×10¹⁴ cations/cm²", "family": "thinner and thicker dipole layers between amorphous silica and largely crystalline hafnia", "design": {"dopant": "Be", "codopant": "Al", "share": 50, "cations": 4}, "added_cations_1e14_per_cm2": {"Al": 1.81, "Be": 1.81}, "method": "Learned potentials made this structure. NEP89 quenched the two films, and PET-MAD relaxed them, and then, with every mass set to 25 u, melted the middle of the stack at 5000 K, held it at 3200 K for 4.5 ps, cooled it to 1400 K in 9 ps and then to 100 K, and relaxed it. r²SCAN at 500 eV (PAW, Γ point, dipole correction) then relaxed it for up to 12 steps, towards 0.12 eV/Å. Atoms tagged 0 stayed where the potentials put them, and those tagged 2 moved as one body. The undoped stacks' and crystalline oxides' values were calculated beforehand in the DFT code, with the same PAW files. A threshold shift is the vacuum step of a blank, which is the same stack with a layer of HfO₂, less this stack's. The blank's layer has as many cations as this one. What HSE06 adds to the blank is taken from a blank with eight. No cell was tested for whether bonds still join the silica to the hafnia.", "check_against_measurements": "At this dose the method failed its check. With La, Al and Y, mean shifts from the blank were 0.165 V off, where predicting no shift gives 0.166, though the three came out in the measured order. From the stack with no layer, which wasn't the check's zero, they were 0.05 V off. The measured values were interpolated or scaled from other doses, and the other elements and quantities are unchecked at this one. Measured with Al alone, in other stacks: +40 mV for each 10¹⁴/cm² (Suarez-Segovia et al., IEEE Electron Device Letters), and +0.12 V for 0.56 nm of its oxide (Zheng et al., IEEE Transactions on Electron Devices, 2022). No measured shift was compared for Be.", "limits": "There is no silicon channel, gate metal or fixed charge, and the layer was put at the interface by hand. The potentials have no explicit long-range electrostatics. PET-MAD's energies favour large dipoles more than r²SCAN's do, so it probably exaggerates differences between layers. The slab's free faces can set its gap. The melt's height is fixed by an assumed volume for each oxide, which the added thickness mostly repeats.", "note": "This is one small glass. Its step scatters from glass to glass by 0.6 to 1.2 V, depending on the layer, so only the mean of many is a prediction. A state's shares are as the DFT code divides it among the atoms, and another division would give other shares.", "zero_of_the_shifts": "The blank only adds HfO₂ to HfO₂, which should shift nothing, yet its vacuum step lies 0.21 ± 0.05 V from that of the stack with no layer, for an unknown cause. So the zero of these shifts is unsure by about that much, and those from the blank were mostly more negative than the measured ones.", "threshold_shift_of_all_cells_V": {"mean": 0.135, "standard_error": 0.071, "cells": 126, "mean_from_the_stack_with_no_layer": 0.341}, "r2SCAN": {"vacuum_step_hafnia_less_silica_eV": -1.763, "slab_gap_eV": 4.339, "highest_filled_state_shares": {"Si": 0.02, "O": 0.96, "Hf": 0.01, "Al": 0.01, "Be": 0.0}, "lowest_empty_state_shares": {"Si": 0.0, "O": 0.4, "Hf": 0.6, "Al": 0.0, "Be": 0.0}, "threshold_shift_V": 0.231, "largest_force_left_eV_per_angstrom": 0.061, "dopants": {"Al": {"effective_coordination_number": 3.88, "oxygen_bond_angstrom": 1.773, "share_of_its_oxygens_on_Si": 0.5, "share_of_its_oxygens_on_Hf": 0.5}, "Be": {"effective_coordination_number": 2.93, "oxygen_bond_angstrom": 1.546, "share_of_its_oxygens_on_Si": 0.6, "share_of_its_oxygens_on_Hf": 0.4}}, "Si_O_Si_bridges": 42, "oxygens_on_one_Si": 12, "O_O_bonds": 0}, "structure_from_the_learned_potentials": {"cell_angstrom": [10.5, 10.5, 27.0], "elements": "Si O O Si O O O O O O O O O O Si O O O O Si O Si O Si O O O Si O O Si O Si Si O O O O O Si O O Si Si Si Si Si O O O O O O Si Si O O O Si Si Si Si O O O O O O Si Si O O O O Hf O O Hf Hf O O Hf O O O O O Hf Hf O O Hf Hf O O Hf O O O O O Hf O O O Hf Hf Hf O O Hf O O O Hf O O O O O O O O Hf O Hf Hf Hf Hf O O O O O O O O Hf Hf Hf Hf O O O Al O O O Be Al Be O O", "tags": "100111110011010010000000101011011001100100010100000110010011110011111001221221222221111112221121211121212221121212221122112211212111221212221111111111111", "positions_angstrom": [[5.373, 5.416, 9.77], [6.033, 1.217, 6.208], [3.886, 8.082, 8.524], [3.061, 5.942, 11.513], [6.891, 10.484, 12.155], [0.04, 8.595, 11.878], [10.231, 0.801, 9.51], [6.128, 4.082, 10.22], [4.447, 2.524, 7.935], [1.002, 2.716, 5.171], [2.314, 1.668, 12.963], [6.766, 1.615, 10.022], [8.086, 0.843, 7.894], [1.414, 8.007, 9.619], [3.244, 1.565, 8.464], [6.092, 9.52, 7.74], [1.188, 10.396, 17.682], [9.304, 9.105, 7.943], [6.905, 5.936, 5.937], [1.547, 9.244, 5.775], [5.449, 5.414, 8.187], [9.769, 4.477, 8.404], [0.288, 3.91, 7.304], [2.596, 6.413, 5.898], [5.966, 10.09, 14.476], [10.462, 9.365, 5.496], [8.139, 9.84, 10.063], [6.982, 0.121, 6.91], [4.329, 5.88, 12.591], [3.788, 5.565, 10.116], [2.14, 1.703, 5.786], [9.876, 5.193, 12.11], [5.729, 6.86, 12.228], [4.805, 9.402, 8.711], [7.857, 9.764, 5.842], [8.638, 3.516, 9.228], [2.473, 7.405, 11.798], [8.753, 5.523, 7.714], [1.642, 5.239, 5.3], [2.98, 0.842, 11.649], [5.622, 3.816, 6.035], [9.032, 7.354, 5.879], [8.516, 5.862, 6.15], [6.808, 0.089, 10.55], [4.952, 2.414, 6.384], [1.4, 9.407, 16.348], [9.152, 8.893, 6.308], [4.192, 6.049, 5.878], [2.104, 0.169, 5.234], [2.278, 7.878, 5.193], [9.487, 4.816, 5.289], [3.03, 1.676, 10.172], [2.215, 9.972, 11.277], [5.515, 5.344, 6.551], [2.284, 7.912, 8.275], [5.453, 9.742, 10.155], [2.138, 6.531, 7.453], [2.01, 1.713, 7.422], [9.069, 10.435, 8.858], [1.455, 8.529, 11.168], [0.461, 4.594, 11.089], [7.417, 3.097, 10.279], [3.814, 0.082, 8.302], [1.738, 9.137, 7.378], [0.266, 5.064, 9.553], [7.877, 3.086, 11.819], [6.042, 6.642, 10.656], [4.372, 0.411, 12.409], [5.574, 9.941, 12.938], [0.465, 4.179, 5.714], [3.65, 2.209, 5.436], [5.338, 8.368, 12.576], [7.286, 10.047, 21.762], [2.038, 3.036, 21.78], [7.515, 8.274, 17.763], [2.038, 10.04, 21.768], [4.481, 6.533, 21.829], [4.439, 7.798, 17.16], [5.91, 3.036, 20.288], [9.725, 3.04, 21.826], [7.285, 3.043, 21.756], [0.665, 10.041, 20.296], [9.727, 6.543, 21.82], [3.56, 3.246, 17.691], [7.662, 8.24, 15.801], [10.241, 0.708, 12.206], [0.916, 3.084, 18.047], [5.15, 2.681, 16.493], [7.5, 4.941, 17.612], [2.038, 6.543, 21.778], [4.481, 3.031, 21.824], [0.667, 3.042, 20.305], [2.27, 4.93, 17.784], [8.864, 3.34, 17.771], [10.05, 4.791, 20.01], [7.757, 10.14, 15.363], [2.074, 8.288, 19.816], [8.347, 10.111, 17.573], [9.355, 1.403, 15.982], [1.402, 10.3, 14.997], [7.322, 8.29, 19.811], [10.221, 6.543, 16.632], [10.049, 8.292, 20.004], [3.568, 6.297, 18.006], [2.077, 4.793, 19.823], [8.58, 8.291, 21.393], [3.33, 1.283, 21.401], [7.964, 1.568, 17.782], [4.188, 3.448, 14.695], [7.324, 4.798, 19.807], [2.2, 1.639, 17.491], [4.481, 10.033, 21.826], [8.917, 5.066, 15.976], [9.727, 10.041, 21.819], [8.577, 1.291, 21.39], [7.321, 1.292, 19.804], [1.448, 2.342, 15.564], [6.184, 6.573, 18.066], [10.049, 1.294, 20.006], [4.794, 1.284, 20.005], [5.728, 9.272, 17.862], [6.252, 4.407, 16.022], [4.799, 4.787, 20.014], [3.33, 8.283, 21.402], [6.314, 3.036, 18.191], [5.267, 5.286, 14.509], [8.577, 4.791, 21.393], [0.069, 1.033, 14.186], [5.911, 10.037, 20.294], [3.689, 1.282, 16.034], [0.104, 2.99, 11.263], [8.721, 6.605, 17.972], [2.074, 1.296, 19.816], [4.798, 8.285, 20.011], [1.047, 5.026, 16.104], [7.287, 6.542, 21.772], [9.179, 10.002, 13.98], [0.668, 6.542, 20.301], [5.916, 6.537, 20.299], [3.333, 4.784, 21.406], [10.146, 3.422, 16.11], [0.835, 6.363, 18.235], [4.685, 6.8, 15.464], [6.642, 6.105, 13.316], [2.962, 2.116, 14.57], [1.955, 4.807, 11.688], [2.834, 8.725, 16.576], [6.686, 1.358, 16.28], [9.757, 9.738, 12.462], [9.322, 3.602, 12.54], [10.419, 1.473, 10.866], [9.856, 3.023, 14.083], [0.177, 8.371, 16.175]]}, "structure_after_r2SCAN": {"cell_angstrom": [10.5, 10.5, 27.0], "elements": "Si O O Si O O O O O O O O O O Si O O O O Si O Si O Si O O O Si O O Si O Si Si O O O O O Si O O Si Si Si Si Si O O O O O O Si Si O O O Si Si Si Si O O O O O O Si Si O O O O Hf O O Hf Hf O O Hf O O O O O Hf Hf O O Hf Hf O O Hf O O O O O Hf O O O Hf Hf Hf O O Hf O O O Hf O O O O O O O O Hf O Hf Hf Hf Hf O O O O O O O O Hf Hf Hf Hf O O O Al O O O Be Al Be O O", "tags": "100111110011010010000000101011011001100100010100000110010011110011111001221221222221111112221121211121212221121212221122112211212111221212221111111111111", "positions_angstrom": [[5.354, 5.38, 9.756], [6.033, 1.217, 6.208], [3.886, 8.082, 8.524], [3.041, 5.88, 11.482], [6.825, 10.467, 12.15], [-0.01, 8.488, 11.786], [10.294, 0.792, 9.408], [6.085, 4.034, 10.212], [4.447, 2.524, 7.935], [1.002, 2.716, 5.171], [2.204, 1.518, 12.873], [6.738, 1.598, 9.991], [8.086, 0.843, 7.894], [1.392, 7.915, 9.593], [3.244, 1.565, 8.464], [6.092, 9.52, 7.74], [1.17, 10.114, 17.517], [9.304, 9.105, 7.943], [6.905, 5.936, 5.937], [1.547, 9.244, 5.775], [5.449, 5.414, 8.187], [9.769, 4.477, 8.404], [0.288, 3.91, 7.304], [2.596, 6.413, 5.898], [5.88, 9.905, 14.415], [10.462, 9.365, 5.496], [8.191, 9.892, 10.102], [6.982, 0.121, 6.91], [4.323, 5.805, 12.531], [3.766, 5.541, 10.077], [2.14, 1.703, 5.786], [9.901, 5.079, 12.155], [5.724, 6.78, 12.188], [4.805, 9.402, 8.711], [7.857, 9.764, 5.842], [8.619, 3.508, 9.208], [2.428, 7.325, 11.795], [8.753, 5.523, 7.714], [1.642, 5.239, 5.3], [2.93, 0.746, 11.576], [5.622, 3.816, 6.035], [9.032, 7.354, 5.879], [8.516, 5.862, 6.15], [6.81, 0.089, 10.544], [4.952, 2.414, 6.384], [1.378, 9.126, 16.187], [9.152, 8.893, 6.308], [4.192, 6.049, 5.878], [2.104, 0.169, 5.234], [2.278, 7.878, 5.193], [9.487, 4.816, 5.289], [2.997, 1.642, 10.155], [2.195, 9.874, 11.179], [5.515, 5.344, 6.551], [2.284, 7.912, 8.275], [5.473, 9.721, 10.146], [2.138, 6.531, 7.453], [2.01, 1.713, 7.422], [9.086, 10.442, 8.836], [1.422, 8.436, 11.128], [0.462, 4.529, 11.085], [7.399, 3.079, 10.249], [3.814, 0.082, 8.302], [1.738, 9.137, 7.378], [0.247, 5.052, 9.571], [7.861, 3.034, 11.789], [6.051, 6.591, 10.618], [4.302, 0.335, 12.383], [5.505, 9.848, 12.875], [0.465, 4.179, 5.714], [3.65, 2.209, 5.436], [5.294, 8.286, 12.479], [7.288, 9.725, 21.57], [2.04, 2.714, 21.588], [7.523, 8.003, 17.565], [2.04, 9.718, 21.576], [4.483, 6.211, 21.637], [4.416, 7.546, 17.072], [5.912, 2.714, 20.096], [9.727, 2.718, 21.634], [7.287, 2.721, 21.564], [0.667, 9.719, 20.104], [9.729, 6.221, 21.628], [3.577, 2.948, 17.528], [7.577, 8.002, 15.602], [10.196, 0.601, 12.062], [0.937, 2.774, 17.879], [5.174, 2.433, 16.303], [7.522, 4.674, 17.437], [2.04, 6.221, 21.586], [4.483, 2.709, 21.632], [0.669, 2.72, 20.113], [2.29, 4.624, 17.604], [8.872, 3.072, 17.652], [10.052, 4.468, 19.818], [7.72, 9.904, 15.191], [2.076, 7.966, 19.624], [8.328, 9.836, 17.358], [9.398, 1.152, 15.874], [1.388, 10.018, 14.839], [7.324, 7.968, 19.619], [10.253, 6.24, 16.426], [10.051, 7.97, 19.812], [3.566, 6.001, 17.856], [2.079, 4.471, 19.631], [8.582, 7.969, 21.201], [3.332, 0.961, 21.209], [7.977, 1.301, 17.605], [4.17, 3.261, 14.545], [7.326, 4.476, 19.615], [2.23, 1.334, 17.313], [4.483, 9.711, 21.634], [8.928, 4.764, 15.819], [9.729, 9.719, 21.627], [8.579, 0.969, 21.198], [7.323, 0.969, 19.612], [1.46, 2.064, 15.434], [6.189, 6.298, 17.89], [10.051, 0.972, 19.814], [4.796, 0.962, 19.813], [5.729, 9.032, 17.759], [6.262, 4.168, 15.861], [4.801, 4.465, 19.821], [3.332, 7.961, 21.21], [6.311, 2.728, 18.008], [5.268, 5.094, 14.387], [8.579, 4.468, 21.201], [0.088, 0.81, 14.048], [5.913, 9.715, 20.102], [3.715, 1.036, 15.832], [0.104, 2.923, 11.197], [8.73, 6.345, 17.754], [2.076, 0.974, 19.624], [4.8, 7.962, 19.819], [1.086, 4.732, 15.917], [7.289, 6.22, 21.58], [9.127, 9.845, 13.8], [0.67, 6.219, 20.109], [5.918, 6.215, 20.107], [3.335, 4.462, 21.214], [10.166, 3.138, 16.005], [0.825, 6.032, 18.045], [4.689, 6.58, 15.367], [6.641, 6.002, 13.249], [2.961, 1.929, 14.431], [1.964, 4.721, 11.665], [2.809, 8.444, 16.441], [6.738, 1.156, 16.067], [9.67, 9.642, 12.281], [9.338, 3.469, 12.498], [10.436, 1.418, 10.778], [9.879, 2.786, 13.984], [0.149, 8.096, 16.029]]}, "run_times": ["melt and quench of 2 cells with the learned potential PET-MAD, 64 runs (153 atoms): 2,022 to 5,559 s each on 4 vCPUs (AMD EPYC, Intel Xeon).", "r²SCAN relaxation, 128 runs (153 atoms): 87 to 717 s each on 16 vCPUs (AMD EPYC, Intel Xeon).", "HSE06 single point, 4 runs (153 atoms): 352 to 826 s each on 16 vCPUs (AMD EPYC, Intel Xeon)."]}